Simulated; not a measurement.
{"formula": "Gd4GaSbS9", "space_group": "Aea2", "property": "a calculation that gave no result", "of": "relaxed structure and ground state", "method": {"name": "vdW-DF3-opt2", "program": "VASP 6.6.1", "in_general": "The crystal is relaxed with density functional theory in VASP, a plane-wave PAW code, using vdW-DF3-opt2, a nonlocal van der Waals functional, with spin. DFT starts from a learned potential's guess (PET-MAD or PET-OMat) where that lies near the starting structure, and from the starting structure too where the guess goes far. A few collinear magnetic orders are tried wherever a moment survives, and the relaxation keeps the starting symmetry unless such an order lowers it. All this is at 0 K, for perfectly ordered crystals, without zero-point energy, spin–orbit coupling or a Hubbard U. VASP gives the energies, forces and stresses, and our own optimiser moves the atoms and the cell, with the stress corrected for the finite cutoff."}, "notes": ["Its times may leave out other runs that it had begun."], "structure": {"relaxed_in": null, "starting_structure": "a measured one from the Crystallography Open Database", "before_relaxation": {"space_group": "Aea2", "cell": {"a": 13.573, "b": 13.896, "c": 14.098}, "sites": [["Gd", "8b", 0.101, 0.172, 0], ["Gd", "8b", 0.1039, 0.1115, 0.4466], ["Gd", "8b", 0.1817, 0.1657, 0.7164], ["Gd", "8b", 0.1859, 0.3907, 0.4893], ["Ga", "8b", 0.0923, 0.3948, 0.2267], ["Sb", "8b", 0.1127, 0.4204, 0.7597], ["S", "4a", 0, 0, 0.0077], ["S", "4a", 0, 0, 0.6365], ["S", "8b", 0.0072, 0.1948, 0.8212], ["S", "8b", 0.0677, 0.253, 0.5746], ["S", "8b", 0.0815, 0.0936, 0.2481], ["S", "8b", 0.0994, 0.41, 0.9325], ["S", "8b", 0.19, 0.3021, 0.1313], ["S", "8b", 0.1973, 0.4885, 0.314], ["S", "8b", 0.2459, 0.2342, 0.3832], ["S", "8b", 0.249, 0.0572, 0.0691]]}}, "notes_on_the_results": {"notes": ["It was stopped before it finished."]}, "run_times": {"this_calculation": ["The learned potential PET-OMat, first guess at the structure, which DFT may not use (60 atoms): 10 s on 4 vCPUs (Intel Xeon).", "VASP, vdW-DF3-opt2 single point, 15 runs (60 atoms, spin-polarised): from 10 min (4 k-points, light settings) to 67 min (3×3×3 k-mesh) on 32 vCPUs, summing to 6.0 h.", "The learned potential PET-OMat, finite-difference Hessian to precondition DFT's relaxation (60 atoms): 14 s on 4 vCPUs (Intel Xeon).", "VASP, vdW-DF3-opt2 relaxation (60 atoms, 4 k-points, spin-polarised, 5 steps): 2.2 h on 32 vCPUs (AMD EPYC).", "VASP, vdW-DF3-opt2 single point with band energies, unfinished (60 atoms, 3×3×3 k-mesh, spin-polarised): 10 h on 32 vCPUs (AMD EPYC).", "Together these used 581 vCPU-hours."]}}